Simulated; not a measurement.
{"formula": "Ba6Bi3P", "space_group": "P2_1/c", "property": "orbital make-up of the electronic states", "method": {"name": "r²SCAN+rVV10, with Löwdin's projections of the states", "program": "our DFT code", "known_error": "In our tests on 61 crystals, our DFT code and VASP agreed within 0.05 eV on a centre and 1 point on a share nine times in ten, but another choice of orbitals often changes a share by 10 to 60% of itself, and typically moves a centre by 0.1 eV, or by 0.3 for an early metal's d and 0.7 for a metal's p."}, "notes": ["Our DFT code projects the states on free atoms' orbitals, made orthogonal by Löwdin's method, and our own script averages over energy, so counts and shares are approximate.", "A shell's centre is the mean energy of the middle 80% of its filled states, over all its element's atoms, and its marks are the means around their 10% and 90% points. Its count includes its share of the bonds, so a formally empty shell has one too.", "Energies are from the valence-band top, and states are counted down to −17 eV. A shell may have gaps between its marks, so its centre is a mean and needn't be a level. Weight in a distant band can pull a mark far out, and the centre too.", "The shares of the highest filled and the lowest empty state are means over any states that are degenerate with them. Those within 0.3 eV can differ, since a flatter band nearby can outweigh that state.", "The empty d shell of Ba is projected on for the shares, and not for the counts.", "The d shell of Ba is wide enough to take in part of the neighbours' states, so its weight in the filled states can be too high.", "These states are calculated without spin–orbit coupling, which would split Ba 5p and Bi 6p, and could mix or swap the make-up of the band edges.", "The remaining notes are on the crystal's structure and ground state.", "The ground state's two gaps alone don't show whether spin–orbit coupling has inverted the bands.", "Without spin–orbit coupling, the gap in r²SCAN+rVV10 of a compound of Pb, Bi or Po can be far wider than the real one, as it is in PbTe and Bi₂Te₃.", "With spin–orbit coupling a gap in r²SCAN+rVV10 is usually too narrow, unless the bands are inverted, so it needn't be nearer the real one than the gap without."], "caution": "Some of these results are doubtful; see the notes after them.", "structure": {"cell": {"a": 8.452, "b": 9.137, "c": 14.662, "beta": 125.08}, "sites": [["Ba", "4e", 0.1306, 0.1784, 0.4348], ["Ba", "4e", 0.2578, 0.6986, 0.4299], ["Ba", "4e", 0.4022, 0.069, 0.2613], ["Bi", "2a", 0, 0, 0], ["Bi", "4e", 0.221, 0.0812, 0.7491], ["P", "2d", 0.5, 0, 0.5]], "relaxed_in": "r²SCAN+rVV10", "starting_structure": "a calculated one from the Alexandria database"}, "values": {"filled_shells": {"Ba 5p": {"electrons_per_atom": 6.0, "centre_eV": -13.39, "lower_mark_eV": -13.6, "upper_mark_eV": -13.2}, "Bi 6s": {"electrons_per_atom": 1.8, "centre_eV": -9.21, "lower_mark_eV": -9.8, "upper_mark_eV": -9.1}, "Bi 6p": {"electrons_per_atom": 4.9, "centre_eV": -0.68, "lower_mark_eV": -1.5, "upper_mark_eV": -0.1}, "P 3p": {"electrons_per_atom": 5.0, "centre_eV": -0.98, "lower_mark_eV": -1.7, "upper_mark_eV": -0.4}}, "shares_within_0.3_eV_of_the_valence_band_top_percent": {"Bi 6p": 63, "Ba 5d": 25, "P 3p": 7, "the rest": 5}, "shares_within_0.3_eV_of_the_conduction_band_bottom_percent": {"Ba 5d": 34, "Bi 6p": 10, "Bi 6s": 9, "P 3p": 1, "the rest": 46}, "shares_of_the_highest_filled_state_percent": {"Bi 6p": 60, "Ba 5d": 25, "P 3p": 11, "the rest": 4}, "shares_of_the_lowest_empty_state_percent": {"Ba 5d": 24, "Bi 6s": 12, "Bi 6p": 5, "the rest": 59}}, "ground_state": {"method": "r²SCAN+rVV10", "program": "our DFT code", "energy_above_hull_meV_per_atom": 51, "magnetic_order": "none"}, "notes_on_the_results": {"notes": ["The highest energy at which Ba 5p holds most of the states is −13.12 eV, and the next band begins 3.60 eV above that.", "The rest of the states lies in shells that aren't named, such as most elements' outer s, or in no orbital, as between the atoms. At the conduction-band bottom it is so large that the named shells are a poor description. Most metals' empty p shells aren't projected on, so their neighbours' counts and shares take in part of that weight."]}, "run_times": {"this_property": ["Our DFT code, r²SCAN+rVV10 single point with density of states, 2 runs (20 atoms, 48 k-points, 210-point k-mesh for the density of states): 1.7 to 2.1 min each on 16 vCPUs (AMD EPYC).", "Of these, the runs added for the analysis of the shells (methods run: r²SCAN+rVV10) used 27 vCPU-minutes.", "Of these, the runs added for the analysis of the band edges (methods run: r²SCAN+rVV10) used 33 vCPU-minutes.", "A calculation may also rest on runs that weren't added for it."]}}